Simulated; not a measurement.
{"formula": "CdSnP2", "space_group": "I-42d", "property": "the band gap as a Kohn–Sham gap plus an explicit derivative discontinuity", "method": {"name": "the GLLB-SC potential, starting from the crystal as relaxed in r²SCAN+rVV10", "program": "GPAW 26.7.0", "run_in": "GLLB-SC", "in_general": "Kuisma and colleagues' potential (2010) models exact exchange, and jumps when an electron is added. It runs self-consistently on the ground state's structure, in any antiferromagnetic order, without spin–orbit coupling. Against measured gaps (Tran and Blaha's list, 2017), at measured cells, ours err by 0.35 eV without bias for 29 common s–p semiconductors. They average 0.8 eV too high for 19 wide-gap insulators, and 0.9 too low for four copper(I) compounds. GPAW gives the levels and the discontinuity, and our own scripts find the band edges. Any check in JDFTx uses pseudopotentials from an atomic solver of our own, since it can't read GPAW's files."}, "values": {"band_gap_in_GLLB-SC_in_eV": 1.11, "excess_of_the_least_direct_gap_over_the_band_gap_in_GLLB-SC_in_eV": 0}, "structure": {"cell": {"a": 5.911, "c": 11.551}, "sites": [["Cd", "4a", 0, 0, 0], ["Sn", "4b", 0, 0, 0.5], ["P", "8d", 0.2571, 0.25, 0.125]], "relaxed_in": "r²SCAN+rVV10", "starting_structure": "a calculated one from the Materials Project"}, "notes_on_the_results": {"notes": ["Band gap in GLLB-SC, by GPAW, on the structure that r²SCAN+rVV10 gave: 1.11 eV, direct, at Γ.", "The Kohn–Sham levels lie 0.79 eV apart, and the derivative discontinuity raises the empty ones by 0.33 eV.", "Band gap in r²SCAN+rVV10 itself, by our DFT code in the ground state: 0.81 eV, direct, at Γ."]}, "run_times": {"this_calculation": ["GPAW, GLLB-SC ground state and band-edge search (8 atoms, 5×5×5 k-mesh): 96 s on 16 vCPUs (AMD EPYC)."]}}